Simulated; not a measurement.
{"formula": "CrSn2F6", "space_group": "C2/c", "property": "orbital make-up of the electronic states", "method": {"name": "r²SCAN+U+rVV10 (U = 1 eV on Cr), with Löwdin's projections of the states", "program": "our DFT code", "known_error": "In our tests on eleven compounds of Cr to Ni, VASP's U, which acts on other orbitals than our DFT code's, gave the d states 1 to 9 points more of the valence edge, in one made the lowest empty state another band's, and moved the d states' centre up by up to 0.4 eV and the anion's p down by up to 0.6 in the five where those were compared, while another choice of orbitals often changes a share by 10 to 60% of itself."}, "notes": ["Our DFT code projects the states on free atoms' orbitals, made orthogonal by Löwdin's method, and our own script averages over energy, so counts and shares are approximate.", "A shell's centre is the mean energy of the middle 80% of its filled states, over all its element's atoms, and its marks are the means around their 10% and 90% points. Its count includes its share of the bonds, so a formally empty shell has one too.", "What a shell has below the lowest energy that is counted, as in the 2s bands of N, O and F, is left out, so its count can be short.", "Energies are from the valence-band top, and states are counted down to −12 eV, or −17 for Sn 5s. A shell may have gaps between its marks, so its centre is a mean and needn't be a level. Weight in a distant band can pull a mark far out, and the centre too.", "The U lowers the filled states of the shell that it acts on and raises the empty ones, so these figures depend on its size.", "The shares of the highest filled and the lowest empty state are means over any states that are degenerate with them. Those within 0.3 eV can differ, since a flatter band nearby can outweigh that state.", "The rest of the states lies in shells that aren't named, such as most elements' outer s, or in no orbital, as between the atoms. Most metals' empty p shells aren't projected on, so their neighbours' counts and shares take in part of that weight.", "These states are calculated without spin–orbit coupling, which would split Sn 5p.", "The remaining notes are on the crystal's structure and ground state.", "In our tests on five chlorides and bromides, the gap in r²SCAN with a U was up to 1.5 eV too narrow. We have tested no fluoride, whose gap may be several eV too narrow.", "r²SCAN+U+rVV10 can choose the wrong magnetic order, or give one to a crystal that really has none."], "caution": "The crystal's structure or ground state is in some doubt; see the notes after the results.", "values": {"filled_shells": {"Cr 3d": {"electrons_per_atom": 4.3, "centre_eV": -1.56, "lower_mark_eV": -6.3, "upper_mark_eV": -0.1}, "Sn 5s": {"electrons_per_atom": 1.7, "centre_eV": -5.01, "lower_mark_eV": -9.1, "upper_mark_eV": -1.9}, "Sn 5p": {"electrons_per_atom": 0.9, "centre_eV": -5.33, "lower_mark_eV": -7.5, "upper_mark_eV": -2.1}, "F 2p": {"electrons_per_atom": 5.6, "centre_eV": -5.92, "lower_mark_eV": -7.8, "upper_mark_eV": -4.3}}, "shares_within_0.3_eV_of_the_valence_band_top_percent": {"Cr 3d": 82, "F 2p": 12, "Sn 5p": 2, "Sn 5s": 1, "the rest": 4}, "shares_within_0.3_eV_of_the_conduction_band_bottom_percent": {"Cr 3d": 65, "Sn 5p": 14, "F 2p": 9, "Sn 5s": 1, "the rest": 10}, "shares_of_the_highest_filled_state_percent": {"Cr 3d": 84, "F 2p": 13, "the rest": 3}, "shares_of_the_lowest_empty_state_percent": {"Sn 5p": 37, "Cr 3d": 29, "F 2p": 11, "Sn 5s": 2, "the rest": 21}, "other_spins_edge_below_the_valence_band_top_eV": 1.67, "other_spins_edge_above_the_conduction_band_bottom_eV": 0.39, "top_and_bottom_have_opposite_spins": false}, "structure": {"cell": {"a": 9.343, "b": 11.368, "c": 5.104, "beta": 104.04}, "sites": [["Cr", "4e", 0, 0.0881, 0.25], ["Sn", "8f", 0.1514, 0.3778, 0.0975], ["F", "8f", 0.1121, 0.3264, 0.4668], ["F", "8f", 0.1288, 0.0616, 0.6109], ["F", "8f", 0.1439, 0.1913, 0.0618]], "relaxed_in": "r²SCAN+U+rVV10 (U = 1 eV on Cr)", "starting_structure": "a calculated one from the Alexandria database"}, "ground_state": {"method": "r²SCAN+U+rVV10", "program": "our DFT code", "energy_above_hull_meV_per_atom": 127, "magnetic_order": "ferromagnetic", "kind_of_order_is_decided_in_this_method": false}, "notes_on_the_results": {"notes": ["The remaining notes are on the crystal's structure and ground state.", "The crystal's relaxation moved far from the starting structure.", "The crystal's strongest bonds, judged by their lengths, formed chains before its relaxation, and now form a three-dimensional network.", "The magnetic order is undecided, since the lowest states are too close to rank with confidence.", "The gap depends on the order: in r²SCAN+U+rVV10 and on the same k-points, another state, with opposed spins and no net moment, has a gap that is 0.06 eV wider.", "The electrons with a U may settle in several states, and this is the lowest that a search found in this cell."]}, "run_times": {"this_property": ["Our DFT code, r²SCAN+U+rVV10 single point with density of states (18 atoms, 80 k-points, 704-point k-mesh for the density of states, spin-polarised): 87 s on 16 vCPUs (AMD EPYC)."]}}